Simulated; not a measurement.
{"material": "In₀.₈₇₅Ga₀.₁₂₅Sb/Zn₀.₁₂₅Mg₀.₈₇₅Te on In₀.₈₇₅Ga₀.₁₂₅Sb(110)", "family": "junctions between semiconductors of different families", "design": {"substrate": "In0.875Ga0.125Sb", "face": "110", "first": "In0.875Ga0.125Sb", "second": "Zn0.125Mg0.875Te"}, "junction": "In₀.₈₇₅Ga₀.₁₂₅Sb/Zn₀.₁₂₅Mg₀.₈₇₅Te on In₀.₈₇₅Ga₀.₁₂₅Sb(110)", "substrate": "In0.875Ga0.125Sb", "face": "110", "method": "VASP. Each layer is strained to the substrate's lattice and relaxed in r²SCAN+rVV10. Its band edges are HSE06's, plus the shift that spin–orbit coupling gives the valence edge in r²SCAN. A superlattice of the two, relaxed in r²SCAN, lines them up. An alloy's conduction edge is the centre of its lowest unfolded valley. Its valence edge comes from the centre of its cell's three top levels, split again by the standard three-band formula, with its parents' calculated splitting under this strain and the cell's own strength of spin–orbit coupling.", "check_against_measurements": {"summary": "Against 14 measured junctions between families, the barrier for holes missed by 0.38 eV on average and by up to 0.75. Ten have germanium or its tin alloy as one side, six of them from one laboratory, and all ten steps came out too large in size. Only two join a III–V to a II–VI, and both came out about 0.2 eV too small. The other two, with silicon and copper chloride, came out 0.6 eV too small, and silicon-rich layers were left out of these rules after that was seen. Ten were measured on (001), where the offset depends on the interface's make-up, and all were calculated on (110). Barriers for electrons missed by 0.34 on average, their changes were no better than predicting none, and the gaps weren't scored.", "properties": {"barrier for holes": {"bar": "missed, with values 0.38 eV off on average against a bar of 0.34, though its error in a change is 0.17 where predicting no change has 0.49", "least_change_taken_as_resolved": "0.65 eV"}}, "failed": {"barrier for electrons": "an error in a change of 0.34 eV, against a bar of 0.17 and 0.33 for predicting no change"}}, "limits": "The atoms are at rest and the interfaces abrupt. Each layer is taken as coherent and uniform, whether or not it could be grown so. This method's gaps are mostly too small, by up to about 0.3 eV in cubic III–V compounds, 0.5 in cubic II–VI ones and 0.9 in ZnO, so it can close a narrow gap that is really open. Real interfaces between families mix and dope each other, which is left out. Against the centre of the top levels in cells of 256 atoms, in r²SCAN without spin–orbit coupling, an alloy's valence edge was mostly within 0.04 eV, but up to 0.12 too low in alloys of very unlike anions, whose highest, partly localised level lay up to 0.18 above it. The small cell also mixes the valleys, so the conduction edge can lie 0.3 eV above the cell's lowest level, and is then uncertain by about 0.1. A layer has next to no gap, so its conduction edge is in doubt.", "definition": "A barrier is the step in energy that a carrier meets in passing from the first layer into the second, as the mean of the superlattice's two interfaces. For electrons it is the second layer's conduction edge less the first's, and for holes the first layer's valence edge less the second's.", "barriers_eV": {"HSE06": {"electrons": 1.272, "holes": 1.402}, "HSE06 with spin–orbit coupling": {"electrons": 1.272, "holes": 1.406}}, "alignment_as_calculated": "of no ordinary type, since a layer has next to no gap", "first_layer": {"material": "In0.875Ga0.125Sb", "cell": "one special quasirandom structure of 32 atoms", "unstrained_a_by_Vegards_law_A": 6.475, "mean_strain_in_plane_percent": 0.0, "strain_along_growth_axis_percent": -0.01, "mean_tensile_stress_in_plane_GPa": 0.0, "mean_bond_lengths_A": {"Ga–Sb": 2.687, "In–Sb": 2.821}, "band_gap_eV": {"HSE06": 0.28, "HSE06 with spin–orbit coupling": 0.049}, "HSE06_valleys_above_conduction_edge_eV": {"Γ": [0.0], "L": [0.74, 0.73, 0.73, 0.74], "Δ": [1.4, 1.4, 1.37], "X": [1.51, 1.51, 1.45]}, "splitting_of_top_two_valence_bands_from_its_parents_under_this_strain_eV": 0.0, "small_cells_own_highest_level_above_the_valence_edge_eV": 0.003, "structure_before_relaxing": {"cell_A": [[9.157, 0.0, 0.0], [0.0, 12.95, 0.0], [0.0, 0.0, 9.157]], "symbols": ["In", "Sb", "In", "Sb", "In", "Sb", "In", "Sb", "In", "Sb", "In", "Sb", "In", "Sb", "In", "Sb", "In", "Sb", "In", "Sb", "Ga", "Sb", "In", "Sb", "In", "Sb", "In", "Sb", "In", "Sb", "Ga", "Sb"], "positions_A": [[0.0, 0.0, 1.145], [0.0, 1.619, 3.434], [2.289, 3.238, 3.434], [2.289, 4.856, 1.145], [0.0, 0.0, 5.723], [0.0, 1.619, 8.012], [2.289, 3.238, 8.012], [2.289, 4.856, 5.723], [0.0, 6.475, 1.145], [0.0, 8.094, 3.434], [2.289, 9.712, 3.434], [2.289, 11.331, 1.145], [0.0, 6.475, 5.723], [0.0, 8.094, 8.012], [2.289, 9.712, 8.012], [2.289, 11.331, 5.723], [4.579, 0.0, 1.145], [4.579, 1.619, 3.434], [6.868, 3.238, 3.434], [6.868, 4.856, 1.145], [4.579, 0.0, 5.723], [4.579, 1.619, 8.012], [6.868, 3.238, 8.012], [6.868, 4.856, 5.723], [4.579, 6.475, 1.145], [4.579, 8.094, 3.434], [6.868, 9.712, 3.434], [6.868, 11.331, 1.145], [4.579, 6.475, 5.723], [4.579, 8.094, 8.012], [6.868, 9.712, 8.012], [6.868, 11.331, 5.723]]}, "structure_after_relaxing": {"cell_A": [[9.157, 0.0, 0.0], [0.0, 12.95, 0.0], [0.0, 0.0, 9.156]], "symbols": ["In", "Sb", "In", "Sb", "In", "Sb", "In", "Sb", "In", "Sb", "In", "Sb", "In", "Sb", "In", "Sb", "In", "Sb", "In", "Sb", "Ga", "Sb", "In", "Sb", "In", "Sb", "In", "Sb", "In", "Sb", "Ga", "Sb"], "positions_A": [[-0.022, -0.027, 1.128], [-0.008, 1.591, 3.434], [2.313, 3.21, 3.451], [2.3, 4.856, 1.134], [-0.018, -0.029, 5.739], [0.002, 1.62, 8.011], [2.312, 3.217, 7.995], [2.289, 4.885, 5.733], [-0.018, 6.502, 1.121], [-0.0, 8.121, 3.441], [2.306, 9.739, 3.456], [2.288, 11.331, 1.146], [-0.017, 6.509, 5.742], [-0.097, 8.207, 7.998], [2.304, 9.736, 7.992], [2.382, 11.413, 5.725], [4.598, -0.024, 1.13], [4.593, 1.506, 3.53], [6.848, 3.204, 3.451], [6.857, 4.827, 1.144], [4.597, -0.03, 5.742], [4.578, 1.534, 7.918], [6.846, 3.209, 7.994], [6.869, 4.856, 5.722], [4.595, 6.495, 1.122], [4.579, 8.093, 3.432], [6.851, 9.742, 3.452], [6.865, 11.25, 1.051], [4.596, 6.503, 5.744], [4.672, 8.179, 8.012], [6.848, 9.742, 7.994], [6.777, 11.331, 5.814]]}}, "second_layer": {"material": "Zn0.125Mg0.875Te", "cell": "one special quasirandom structure of 32 atoms", "unstrained_a_by_Vegards_law_A": 6.406, "mean_strain_in_plane_percent": 1.08, "strain_along_growth_axis_percent": -1.04, "mean_tensile_stress_in_plane_GPa": 0.6, "mean_bond_lengths_A": {"Mg–Te": 2.799, "Zn–Te": 2.685}, "band_gap_eV": {"HSE06": 2.955, "HSE06 with spin–orbit coupling": 2.727}, "HSE06_valleys_above_conduction_edge_eV": {"Γ": [0.0], "X": [0.44, 0.42, 0.45], "Δ": [0.57, 0.57, 0.58], "L": [0.72, 0.72, 0.83, 0.83]}, "splitting_of_top_two_valence_bands_from_its_parents_under_this_strain_eV": 0.074, "small_cells_own_highest_level_above_the_valence_edge_eV": 0.007, "structure_before_relaxing": {"cell_A": [[9.157, 0.0, 0.0], [0.0, 12.95, 0.0], [0.0, 0.0, 9.001]], "symbols": ["Zn", "Te", "Mg", "Te", "Mg", "Te", "Zn", "Te", "Mg", "Te", "Mg", "Te", "Mg", "Te", "Mg", "Te", "Mg", "Te", "Mg", "Te", "Mg", "Te", "Mg", "Te", "Mg", "Te", "Mg", "Te", "Mg", "Te", "Mg", "Te"], "positions_A": [[0.0, 0.0, 1.125], [0.0, 1.619, 3.376], [2.289, 3.238, 3.376], [2.289, 4.856, 1.125], [0.0, 0.0, 5.626], [0.0, 1.619, 7.876], [2.289, 3.238, 7.876], [2.289, 4.856, 5.626], [0.0, 6.475, 1.125], [0.0, 8.094, 3.376], [2.289, 9.712, 3.376], [2.289, 11.331, 1.125], [0.0, 6.475, 5.626], [0.0, 8.094, 7.876], [2.289, 9.712, 7.876], [2.289, 11.331, 5.626], [4.579, 0.0, 1.125], [4.579, 1.619, 3.376], [6.868, 3.238, 3.376], [6.868, 4.856, 1.125], [4.579, 0.0, 5.626], [4.579, 1.619, 7.876], [6.868, 3.238, 7.876], [6.868, 4.856, 5.626], [4.579, 6.475, 1.125], [4.579, 8.094, 3.376], [6.868, 9.712, 3.376], [6.868, 11.331, 1.125], [4.579, 6.475, 5.626], [4.579, 8.094, 7.876], [6.868, 9.712, 7.876], [6.868, 11.331, 5.626]]}, "structure_after_relaxing": {"cell_A": [[9.157, 0.0, 0.0], [0.0, 12.95, 0.0], [0.0, 0.0, 8.965]], "symbols": ["Zn", "Te", "Mg", "Te", "Mg", "Te", "Zn", "Te", "Mg", "Te", "Mg", "Te", "Mg", "Te", "Mg", "Te", "Mg", "Te", "Mg", "Te", "Mg", "Te", "Mg", "Te", "Mg", "Te", "Mg", "Te", "Mg", "Te", "Mg", "Te"], "positions_A": [[0.025, 0.035, 1.108], [-0.0, 1.571, 3.291], [2.285, 3.193, 3.35], [2.288, 4.801, 1.051], [0.005, 0.009, 5.617], [0.076, 1.637, 7.92], [2.262, 3.214, 7.865], [2.278, 4.773, 5.681], [0.002, 6.428, 1.108], [0.015, 8.081, 3.362], [2.284, 9.723, 3.351], [2.204, 11.418, 1.122], [0.005, 6.428, 5.616], [0.011, 8.1, 7.847], [2.284, 9.726, 7.859], [2.287, 11.354, 5.605], [4.562, -0.0, 1.094], [4.578, 1.619, 3.356], [6.871, 3.193, 3.347], [6.851, 4.867, 1.122], [4.572, 0.009, 5.619], [4.484, 1.702, 7.844], [6.869, 3.192, 7.862], [6.872, 4.833, 5.605], [4.557, 6.465, 1.096], [4.577, 8.11, 3.357], [6.894, 9.719, 3.337], [6.96, 11.45, 1.112], [4.571, 6.429, 5.616], [4.587, 8.138, 7.84], [6.899, 9.724, 7.871], [6.868, 11.361, 5.611]]}}, "superlattice_before_relaxing": {"cell_A": [[9.157, 0.0, 0.0], [0.0, 12.95, 0.0], [0.0, 0.0, 36.242]], "symbols": ["In", "Sb", "In", "Sb", "In", "Sb", "In", "Sb", "In", "Sb", "In", "Sb", "In", "Sb", "In", "Sb", "In", "Sb", "In", "Sb", "Ga", "Sb", "In", "Sb", "In", "Sb", "In", "Sb", "In", "Sb", "Ga", "Sb", "In", "Sb", "In", "Sb", "In", "Sb", "In", "Sb", "In", "Sb", "In", "Sb", "In", "Sb", "In", "Sb", "In", "Sb", "In", "Sb", "Ga", "Sb", "In", "Sb", "In", "Sb", "In", "Sb", "In", "Sb", "Ga", "Sb", "Zn", "Te", "Mg", "Te", "Mg", "Te", "Zn", "Te", "Mg", "Te", "Mg", "Te", "Mg", "Te", "Mg", "Te", "Mg", "Te", "Mg", "Te", "Mg", "Te", "Mg", "Te", "Mg", "Te", "Mg", "Te", "Mg", "Te", "Mg", "Te", "Zn", "Te", "Mg", "Te", "Mg", "Te", "Zn", "Te", "Mg", "Te", "Mg", "Te", "Mg", "Te", "Mg", "Te", "Mg", "Te", "Mg", "Te", "Mg", "Te", "Mg", "Te", "Mg", "Te", "Mg", "Te", "Mg", "Te", "Mg", "Te"], "positions_A": [[9.135, 12.923, 1.128], [9.149, 1.591, 3.434], [2.313, 3.21, 3.451], [2.3, 4.856, 1.134], [9.139, 12.921, 5.739], [0.002, 1.62, 8.011], [2.312, 3.217, 7.995], [2.289, 4.885, 5.733], [9.139, 6.502, 1.121], [9.157, 8.121, 3.441], [2.306, 9.739, 3.456], [2.288, 11.331, 1.146], [9.14, 6.509, 5.742], [9.06, 8.207, 7.998], [2.304, 9.736, 7.992], [2.382, 11.413, 5.725], [4.598, 12.926, 1.13], [4.593, 1.506, 3.53], [6.848, 3.204, 3.451], [6.857, 4.827, 1.144], [4.597, 12.92, 5.742], [4.578, 1.534, 7.918], [6.846, 3.209, 7.994], [6.869, 4.856, 5.722], [4.595, 6.495, 1.122], [4.579, 8.093, 3.432], [6.851, 9.742, 3.452], [6.865, 11.25, 1.051], [4.596, 6.503, 5.744], [4.672, 8.179, 8.012], [6.848, 9.742, 7.994], [6.777, 11.331, 5.814], [9.135, 12.923, 10.284], [9.149, 1.591, 12.59], [2.313, 3.21, 12.608], [2.3, 4.856, 10.29], [9.139, 12.921, 14.896], [0.002, 1.62, 17.167], [2.312, 3.217, 17.151], [2.289, 4.885, 14.889], [9.139, 6.502, 10.277], [9.157, 8.121, 12.598], [2.306, 9.739, 12.612], [2.288, 11.331, 10.302], [9.14, 6.509, 14.898], [9.06, 8.207, 17.154], [2.304, 9.736, 17.148], [2.382, 11.413, 14.881], [4.598, 12.926, 10.286], [4.593, 1.506, 12.687], [6.848, 3.204, 12.607], [6.857, 4.827, 10.3], [4.597, 12.92, 14.898], [4.578, 1.534, 17.074], [6.846, 3.209, 17.15], [6.869, 4.856, 14.878], [4.595, 6.495, 10.278], [4.579, 8.093, 12.588], [6.851, 9.742, 12.608], [6.865, 11.25, 10.207], [4.596, 6.503, 14.9], [4.672, 8.179, 17.168], [6.848, 9.742, 17.15], [6.777, 11.331, 14.97], [0.025, 0.035, 19.421], [9.157, 1.571, 21.603], [2.285, 3.193, 21.662], [2.288, 4.801, 19.363], [0.005, 0.009, 23.929], [0.076, 1.637, 26.232], [2.262, 3.214, 26.177], [2.278, 4.773, 23.993], [0.002, 6.428, 19.421], [0.015, 8.081, 21.675], [2.284, 9.723, 21.663], [2.204, 11.418, 19.434], [0.005, 6.428, 23.929], [0.011, 8.1, 26.159], [2.284, 9.726, 26.171], [2.287, 11.354, 23.917], [4.562, 12.95, 19.406], [4.578, 1.619, 21.668], [6.871, 3.193, 21.659], [6.851, 4.867, 19.434], [4.572, 0.009, 23.931], [4.484, 1.702, 26.157], [6.869, 3.192, 26.174], [6.872, 4.833, 23.917], [4.557, 6.465, 19.408], [4.577, 8.11, 21.67], [6.894, 9.719, 21.649], [6.96, 11.45, 19.424], [4.571, 6.429, 23.928], [4.587, 8.138, 26.152], [6.899, 9.724, 26.183], [6.868, 11.361, 23.924], [0.025, 0.035, 28.386], [9.157, 1.571, 30.568], [2.285, 3.193, 30.627], [2.288, 4.801, 28.328], [0.005, 0.009, 32.894], [0.076, 1.637, 35.197], [2.262, 3.214, 35.142], [2.278, 4.773, 32.958], [0.002, 6.428, 28.386], [0.015, 8.081, 30.64], [2.284, 9.723, 30.628], [2.204, 11.418, 28.399], [0.005, 6.428, 32.894], [0.011, 8.1, 35.124], [2.284, 9.726, 35.136], [2.287, 11.354, 32.882], [4.562, 12.95, 28.371], [4.578, 1.619, 30.633], [6.871, 3.193, 30.624], [6.851, 4.867, 28.399], [4.572, 0.009, 32.897], [4.484, 1.702, 35.122], [6.869, 3.192, 35.139], [6.872, 4.833, 32.882], [4.557, 6.465, 28.373], [4.577, 8.11, 30.635], [6.894, 9.719, 30.614], [6.96, 11.45, 28.389], [4.571, 6.429, 32.893], [4.587, 8.138, 35.118], [6.899, 9.724, 35.149], [6.868, 11.361, 32.889]]}, "superlattice_after_relaxing": {"cell_A": [[9.157, 0.0, 0.0], [0.0, 12.95, 0.0], [0.0, 0.0, 36.242]], "symbols": ["In", "Sb", "In", "Sb", "In", "Sb", "In", "Sb", "In", "Sb", "In", "Sb", "In", "Sb", "In", "Sb", "In", "Sb", "In", "Sb", "Ga", "Sb", "In", "Sb", "In", "Sb", "In", "Sb", "In", "Sb", "Ga", "Sb", "In", "Sb", "In", "Sb", "In", "Sb", "In", "Sb", "In", "Sb", "In", "Sb", "In", "Sb", "In", "Sb", "In", "Sb", "In", "Sb", "Ga", "Sb", "In", "Sb", "In", "Sb", "In", "Sb", "In", "Sb", "Ga", "Sb", "Zn", "Te", "Mg", "Te", "Mg", "Te", "Zn", "Te", "Mg", "Te", "Mg", "Te", "Mg", "Te", "Mg", "Te", "Mg", "Te", "Mg", "Te", "Mg", "Te", "Mg", "Te", "Mg", "Te", "Mg", "Te", "Mg", "Te", "Mg", "Te", "Zn", "Te", "Mg", "Te", "Mg", "Te", "Zn", "Te", "Mg", "Te", "Mg", "Te", "Mg", "Te", "Mg", "Te", "Mg", "Te", "Mg", "Te", "Mg", "Te", "Mg", "Te", "Mg", "Te", "Mg", "Te", "Mg", "Te", "Mg", "Te"], "positions_A": [[9.174, 12.955, 1.213], [9.153, 1.69, 3.459], [2.316, 3.294, 3.464], [2.293, 4.767, 1.046], [9.138, 12.985, 5.746], [0.003, 1.686, 8.024], [2.31, 3.294, 7.997], [2.29, 4.977, 5.737], [9.166, 6.411, 1.266], [9.162, 8.216, 3.436], [2.31, 9.849, 3.427], [2.291, 11.331, 1.048], [9.139, 6.598, 5.74], [9.06, 8.28, 8.007], [2.304, 9.806, 8.008], [2.383, 11.476, 5.734], [4.562, 12.948, 1.276], [4.59, 1.606, 3.595], [6.847, 3.304, 3.452], [6.867, 4.813, 1.084], [4.595, 12.985, 5.772], [4.577, 1.609, 7.936], [6.849, 3.282, 8.007], [6.871, 4.938, 5.737], [4.572, 6.408, 1.213], [4.575, 8.175, 3.402], [6.848, 9.848, 3.448], [6.867, 11.362, 1.072], [4.6, 6.594, 5.734], [4.674, 8.251, 8.022], [6.85, 9.816, 8.016], [6.775, 11.392, 5.837], [9.137, 12.999, 10.314], [9.151, 1.675, 12.625], [2.313, 3.298, 12.632], [2.299, 4.927, 10.301], [9.142, 13.018, 14.943], [0.001, 1.563, 17.324], [2.299, 3.165, 17.085], [2.286, 4.967, 14.929], [9.14, 6.572, 10.282], [9.159, 8.182, 12.606], [2.309, 9.802, 12.633], [2.289, 11.399, 10.322], [9.142, 6.61, 14.934], [9.054, 8.25, 17.218], [2.297, 9.75, 17.077], [2.386, 11.507, 14.883], [4.596, 12.999, 10.297], [4.592, 1.594, 12.681], [6.85, 3.291, 12.634], [6.859, 4.899, 10.317], [4.594, 13.026, 14.892], [4.575, 1.514, 17.126], [6.857, 3.151, 17.079], [6.875, 4.938, 14.917], [4.595, 6.564, 10.291], [4.579, 8.143, 12.619], [6.85, 9.8, 12.618], [6.865, 11.323, 10.229], [4.597, 6.605, 14.978], [4.683, 8.235, 17.28], [6.86, 9.77, 17.045], [6.775, 11.433, 14.947], [-0.023, -0.038, 19.391], [9.147, 1.491, 21.605], [2.266, 3.127, 21.667], [2.292, 4.86, 19.448], [0.012, -0.049, 23.928], [0.074, 1.578, 26.215], [2.268, 3.144, 26.177], [2.277, 4.701, 23.993], [-0.025, 6.471, 19.391], [-0.0, 8.017, 21.71], [2.267, 9.638, 21.672], [2.194, 11.369, 19.474], [0.009, 6.357, 23.945], [-0.001, 8.05, 26.153], [2.274, 9.669, 26.156], [2.288, 11.296, 23.904], [4.592, 12.844, 19.394], [4.575, 1.556, 21.636], [6.879, 3.12, 21.653], [6.859, 4.819, 19.441], [4.56, -0.038, 23.917], [4.496, 1.639, 26.151], [6.875, 3.14, 26.158], [6.867, 4.774, 23.9], [4.596, 6.472, 19.447], [4.575, 8.059, 21.731], [6.887, 9.647, 21.634], [6.953, 11.284, 19.338], [4.558, 6.366, 23.956], [4.581, 8.082, 26.162], [6.887, 9.683, 26.139], [6.863, 11.321, 23.881], [0.025, -0.035, 28.355], [9.161, 1.5, 30.535], [2.283, 3.124, 30.599], [2.29, 4.743, 28.319], [0.019, -0.07, 32.846], [0.088, 1.655, 35.063], [2.281, 3.235, 35.158], [2.29, 4.71, 32.904], [0.012, 6.381, 28.378], [0.007, 8.029, 30.632], [2.276, 9.66, 30.587], [2.214, 11.361, 28.373], [0.017, 6.343, 32.863], [0.001, 8.019, 35.097], [2.291, 9.635, 35.091], [2.292, 11.273, 32.845], [4.568, 12.901, 28.374], [4.583, 1.553, 30.648], [6.882, 3.126, 30.58], [6.864, 4.813, 28.373], [4.563, -0.064, 32.917], [4.486, 1.659, 35.138], [6.868, 3.168, 35.089], [6.871, 4.776, 32.816], [4.562, 6.394, 28.371], [4.578, 8.062, 30.609], [6.889, 9.676, 30.585], [6.955, 11.388, 28.354], [4.565, 6.348, 32.83], [4.585, 8.028, 35.062], [6.875, 9.65, 35.107], [6.869, 11.301, 32.859]]}, "run_times": ["r²SCAN+rVV10 relaxation of a strained layer in VASP, 2 runs (32 atoms): 2,803 to 3,519 s each on 16 vCPUs (AMD EPYC, Intel Xeon).", "r²SCAN and HSE06 levels of a strained layer in VASP, 2 runs (32 atoms): 1,784 to 4,299 s each on 16 vCPUs (AMD EPYC).", "r²SCAN levels of a strained layer, without and with spin–orbit coupling, in VASP, 2 runs (32 atoms): 553 to 756 s each on 16 vCPUs (AMD EPYC).", "r²SCAN relaxation of the superlattice in VASP (128 atoms): 4,351 s on 60 vCPUs (AMD EPYC)."]}